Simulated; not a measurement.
{"formula": "Pd2RhS2", "space_group": "Ibam", "property": "relaxed structure and formation energy", "method": {"name": "r²SCAN", "program": "dft", "known_error": "On compounds other than oxides and halides in our tests, it missed measured formation enthalpies by 0.06 eV per atom and volumes by 1.6% on average. Its competing phases and elements may have used any of our builds. Put on one zero, their energies agreed within 0.13 meV per atom in nine of ten, but about one magnetic run in fifty ended in another state."}, "notes": ["A learned potential took the relaxation's first steps, and DFT finished it. No distortion of lower symmetry was looked for, except any that an order of spins or orbitals brings, so the crystal may be unstable against one.", "The hull is built from a list of measured and predicted phases of these elements, in the same method. Most of those were relaxed by a learned potential and then loosely by DFT, which in a few left the potential's cell as it was.", "In our tests the cohesive energies of 22 transition metals missed by 0.4 eV per atom on average, and a compound carries its elements' errors in proportion.", "The states at the Fermi level are averaged over about 0.1 eV.", "The formation energy is relative to fcc Pd (ferromagnetic in r²SCAN, unlike the real metal; the moments lower that metal by about 10 meV per Pd atom), fcc Rh and orthorhombic S₈.", "Our list of phases has no other structure of this formula, so none was compared."], "structure": {"cell": {"a": 5.904, "b": 10.013, "c": 5.241}, "sites": [["Pd", "8j", 0.1116, 0.3792, 0], ["Rh", "4a", 0, 0, 0.25], ["S", "8j", 0.22, 0.1431, 0]], "relaxed_in": "r²SCAN", "before_relaxation": {"source": "a calculated one from the Alexandria database", "space_group": "Ibam", "cell": {"a": 5.944, "b": 10.046, "c": 5.282}, "sites": [["Pd", "8j", 0.1137, 0.3791, 0], ["Rh", "4a", 0, 0, 0.25], ["S", "8j", 0.2217, 0.1435, 0]]}}, "values": {"formation_energy_eV_per_atom": -0.313, "energy_above_hull_meV_per_atom": 120, "cohesive_energy_eV_per_atom": 4.22, "band_gap_eV": 0.0, "states_at_fermi_level_per_eV_per_atom": 0.43, "unenhanced_sommerfeld_coefficient_mJ_per_K2_per_mol_of_atoms": 1.01, "density_g_per_cm3": 8.14, "volume_Å3_per_atom": 15.49, "magnetic_order": "none", "dimensions_of_bonding": 3, "is_polar": false, "nearest_neighbours_Å": {"Pd–S": 2.32, "Rh–S": 2.34}, "neighbours": {"Pd": "5 S (2 at 2.32 to 2.45 and 3 at 2.81 to 2.82 Å, the nearest two 100° apart), 3 Pd (1 at 2.75 and 2 at 2.93 Å) and 2 Rh at 2.90 Å", "Rh": "4 S at 2.34 Å, 2 Rh at 2.62 Å and 4 Pd at 2.90 Å [RhS₄ tetrahedron, angles 104 to 112°]", "S": "5 Pd (2 at 2.32 to 2.45 and 3 at 2.81 to 2.82 Å) and 2 Rh at 2.34 Å"}, "lowest_mixture_of_other_formulas": [{"formula": "Pd3S", "space_group": "Cmcm", "share_of_atoms": 0.533, "formation_energy_eV_per_atom": -0.27, "structure_is_from": "the Materials Project"}, {"formula": "Rh3S4", "space_group": "C2/m", "share_of_atoms": 0.467, "formation_energy_eV_per_atom": -0.619, "structure_is_from": "the Materials Project"}], "energy_above_that_mixture_meV_per_atom": 120}, "notes_on_the_results": {"notes": ["Through its 5 S, Pd shares edges with 7 Pd and 2 Rh, and corners with 6 Pd (Pd–S–Pd 111 to 175°) and 6 Rh. Through its 4 S, Rh shares edges with 4 Pd and 2 Rh, and corners with 12 Pd.", "No lower state came from starting with parallel or opposed spins."]}, "run_times": {"relaxation_and_ground_state": ["The learned potential PET-MAD, first guess at the structure, which DFT may not use (10 atoms): 13 s on 4 vCPUs (Intel Xeon).", "r²SCAN single point, 8 runs (10 atoms): from 12 s (240 k-points, light settings) to 37 s (240 k-points, spin-polarised, light settings) on 4 vCPUs (Intel Xeon), summing to 3.0 min.", "r²SCAN single point, 4 runs (20 atoms, spin-polarised, light settings): from 13 s to 24 s (both of those: 120 k-points) on 16 vCPUs, summing to 68 s.", "r²SCAN relaxation, 2 runs (10 atoms): 8 s (245 k-points, 7 steps) and 11 s (600 k-points, 4 steps) on 16 vCPUs (AMD EPYC).", "r²SCAN single point with band energies (10 atoms, 300 k-points, bands at 258 k-points): 12 s on 16 vCPUs (AMD EPYC).", "Together these used 39 vCPU-minutes."]}}